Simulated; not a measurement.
{"formula": "Sb2Si3O9", "space_group": "P6_3/m", "property": "lattice thermal conductivity", "of": {"temperature_K": 300}, "method": {"name": "the phonons' Boltzmann equation with three-phonon, four-phonon and isotope scattering, and wave-like tunnelling between branches, on forces from r²SCAN+rVV10", "program": "The DFT code, phono3py 4.13 and FourPhonon 1.3, with our own scripts for the force constants", "known_error": "In our test of r²SCAN+rVV10 near 300 K on 14 crystals of layers or chains, and none of molecules, it was typically a factor of 1.4 from the measured value, and mostly too high."}, "notes": ["The crystal is taken as perfectly ordered, and any mixing of its elements on one kind of site, as in a solid solution, would usually lower the conductivity, and greatly if their masses differ widely.", "The conductivity is a mean over directions, for the perfect lattice as it is at 0 K, whether or not that survives to this temperature.", "The force constants were fitted to the forces in 50 randomly displaced supercells, with Born charges found by perturbation theory with r²SCAN.", "Across weak bonds the value is the least sure: in three layered crystals, other random supercells moved it by 11 to 24%, and the ratio of the best direction to the worst by up to 37%.", "The strongest bonds set the cubic forces' share, which says little of a loosely held atom.", "The carriers' medians are weighted by the heat that each mode carries, and that of the free path needn't be the product of the other two. These medians follow whichever modes still carry the heat, so more scattering can raise them.", "Branches are counted from the lowest at each wavevector.", "The phonons' mesh has 245 wavevectors, and a listed mode's share of the heat is that of all its equivalent wavevectors together. The modes nearest Γ also stand for the longer waves that the mesh misses, so their shares, and those of the lowest frequencies, depend on the mesh. The four-phonon rates are sampled at random, so the lifetime and share of a mode that is scattered mostly that way can be far off.", "Tunnelling between branches is in the conductivity, and is left out of the shares of the heat and of the medians.", "An element's sites are numbered in the order in which the structure lists them.", "Wavevectors q are in the reciprocal axes of the conventional cell.", "The values leave out spin–orbit coupling.", "The remaining notes are on the crystal's structure and ground state.", "The gap in r²SCAN+rVV10 is typically 20 to 30% too narrow, by our tests."], "structure": {"cell": {"a": 6.879, "c": 9.147}, "sites": [["Sb", "4f", "1/3", "2/3", 0.0188], ["Si", "6h", 0.2799, 0.0753, 0.25], ["O", "6h", 0.0656, 0.8189, 0.25], ["O", "12i", 0.0995, 0.678, 0.6038]], "relaxed_in": "r²SCAN+rVV10", "starting_structure": "a calculated one from the Materials Project"}, "values": {"conductivity_W_per_m_K": 2.5, "conductivity_by_axis_W_per_m_K": {"a": 2.8, "b": 2.8, "c": 2.0}, "isotopically_pure_conductivity_W_per_m_K": 2.6, "conductivity_in_100_nm_grains_W_per_m_K": 1.8, "conductivity_by_axis_within_one_100_nm_grain_W_per_m_K": {"a": 2.1, "b": 2.1, "c": 1.4}, "frequency_below_which_heat_is_carried_in_100_nm_grains_cm-1": {"50%": 55, "90%": 269}, "percent_of_heat_by_the_lowest_three_branches_in_100_nm_grains": 57, "lattice_thermal_diffusivity_mm2_per_s": 1.2, "isochoric_heat_capacity_MJ_per_m3_K": 2.06, "heat_carriers": {"median_free_path_nm": 40, "median_speed_km_per_s": 2.7, "median_lifetime_ps": 11, "percent_of_heat_capacity_that_carries_half_the_heat": 0.45}, "frequency_below_which_heat_is_carried_cm-1": {"50%": 47, "90%": 183}, "percent_of_heat_by_frequency_cm-1": {"0 to 50": 51, "50 to 100": 29, "100 to 150": 9, "150 to 200": 2, "200 to 250": 1, "250 to 300": 2, "300 to 350": 1, "over 350": 5}, "percent_of_heat_by_branch": {"1": 19, "2": 22, "3": 28, "4": 3, "5": 3, "6": 1, "7 to 84": 23}, "modes_that_carry_the_most_heat": [{"branch": 3, "at": "q = (1/7, 0, 0)", "equivalent_wavevectors": 6, "frequency_cm-1": 44, "speed_km_per_s": 5.4, "lifetime_ps": 17, "percent_of_heat": 10.9}, {"branch": 3, "at": "q = (1/7, 0, 1/5)", "equivalent_wavevectors": 12, "frequency_cm-1": 51, "speed_km_per_s": 4.3, "lifetime_ps": 11, "percent_of_heat": 7.7}, {"branch": 1, "at": "q = (1/7, 0, 1/5)", "equivalent_wavevectors": 12, "frequency_cm-1": 30, "speed_km_per_s": 2.6, "lifetime_ps": 26, "percent_of_heat": 6.6}, {"branch": 2, "at": "q = (1/7, 0, 1/5)", "equivalent_wavevectors": 12, "frequency_cm-1": 37, "speed_km_per_s": 3.2, "lifetime_ps": 17, "percent_of_heat": 6.6}, {"branch": 2, "at": "q = (1/7, 0, 0)", "equivalent_wavevectors": 6, "frequency_cm-1": 31, "speed_km_per_s": 3.7, "lifetime_ps": 20, "percent_of_heat": 6.0}, {"branch": 3, "at": "q = (0, 0, 1/5)", "equivalent_wavevectors": 2, "frequency_cm-1": 30, "speed_km_per_s": 3.9, "lifetime_ps": 53, "percent_of_heat": 5.9}, {"branch": 1, "at": "q = (1/7, 0, 0)", "equivalent_wavevectors": 6, "frequency_cm-1": 22, "speed_km_per_s": 2.7, "lifetime_ps": 24, "percent_of_heat": 3.9}, {"branch": 1, "at": "q = (1/7, 0, 2/5)", "equivalent_wavevectors": 12, "frequency_cm-1": 45, "speed_km_per_s": 2.3, "lifetime_ps": 17, "percent_of_heat": 2.6}], "heat_capacity_weighted_anharmonic_linewidth_percent_of_frequency": 2.8, "cubic_forces_at_classical_thermal_displacements_percent_of_harmonic": 13, "four_phonon_percent_of_heat_carrying_phonons_scattering": 18, "tunnelling_percent_of_conductivity": 13}, "ground_state": {"method": "r²SCAN+rVV10", "program": "dft", "energy_above_hull_meV_per_atom": 0, "magnetic_order": "none"}, "notes_on_the_results": {"notes": ["The conductivity would be 33% higher without four-phonon scattering, and unchanged in the relaxation-time approximation.", "Our own correction for the longest sound waves, which phono3py's mesh samples poorly, gives 17% of the conductivity.", "The grains' walls are taken to scatter every phonon. The conductivity in grains includes 0.32 W/(m K) of tunnelling, which was calculated again with the walls' scattering added to the modes' widths. The values by axis within one grain include tunnelling.", "Tunnelling isn't calculated again for the mean values without four-phonon scattering and with one isotope of each element, but is held at 0.32 W/(m K).", "By the fitted force constants, the lowest optical mode at Γ is 81 cm⁻¹, with 57% of its kinetic energy on Sb and 36% on O (34% on O2); and the lowest mode of the waves that double the cell, at A, is 50 cm⁻¹, moving the atoms mostly perpendicular to c, with 55% of its kinetic energy on Sb, 29% on O (21% on O2) and 15% on Si. A mode can be low because its atoms are heavy, so these shares needn't show which atom is held most loosely.", "A separate calculation of its harmonic spectrum, by frozen waves, found no imaginary mode at its own wavevectors."]}, "run_times": {"this_property": ["Drawing of randomly displaced supercells: 3 s on 4 vCPUs (AMD EPYC).", "r²SCAN+rVV10 single point, 54 runs: from 8 s (84 atoms, 2 k-points) to 26 s (140 atoms, 6 k-points) on 16 vCPUs (AMD EPYC), summing to 13 min.", "r²SCAN DFPT permittivity and Born charges with their ground state (28 atoms, 48 k-points, further k-points of its own for the field's response): 4 s on one H100 GPU.", "phono3py and FourPhonon, phonon Boltzmann transport with three-phonon scattering and randomly sampled four-phonon processes, after a fit of force constants to given forces (28 atoms, 245 three-phonon q-points): 3.7 min on 16 vCPUs (Intel Xeon).", "Together these used 4.6 vCPU-hours and 4 s of an H100."]}}